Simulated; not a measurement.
{"formula": "Cs2UNpS4", "space_group": "P2/m", "property": "relaxed structure and formation energy", "method": {"name": "r²SCAN+rVV10", "program": "dft", "known_error": "On compounds of Pa to Cm in our tests, with or without rVV10, it missed over 50 measured formation enthalpies by 0.07 to 0.08 eV per atom and 147 volumes by 2.2% on average."}, "notes": ["A learned potential took the relaxation's first steps, and DFT finished it. No distortion of lower symmetry was looked for, except any that an order of spins or orbitals brings, so the crystal may be unstable against one.", "The values with spin–orbit coupling rest on a further run, with no atom moved and the spins started along c. All the others leave it out. With Pa to Cm we haven't tested the coupling's effect on the formation energy against measurement, and it can differ much between functionals and between programs.", "The hull is built from a list of measured and predicted phases of these elements, in the same method. Most of those were relaxed by a learned potential and then loosely by DFT, which in a few left the potential's cell as it was.", "In our tests the cohesive energies of Th to Cm missed by up to 1 eV per atom.", "The states at the Fermi level are averaged over about 0.1 eV.", "A label such as Cs1 counts that element's sites, in the structure's order.", "The formation energy is relative to bcc Cs, α-U, α-Np and orthorhombic S₈.", "Our list of phases has no other structure of this formula, so none was compared.", "A partly filled 5f shell has several states in r²SCAN, and a calculation can end in one that is up to 0.1 eV per atom above the lowest, with another gap and another ranking of the magnetic orders.", "The moments on uranium and neptunium are the spins alone, without the orbital moment, which opposes the spin and is usually as large or larger. The real moments on uranium and neptunium, and their order, may be quite different, or they may vanish.", "Uranium and neptunium have no stable isotopes, so this crystal is radioactive.", "r²SCAN+rVV10 can give a metal moments that are too large, or that the real one lacks, and can choose the wrong order."], "caution": "Some of these results are doubtful; see the notes after them.", "structure": {"cell": {"a": 7.212, "b": 4.157, "c": 8.381, "beta": 106.69}, "sites": [["Cs", "1a", 0, 0, 0], ["Cs", "1e", 0.5, 0.5, 0], ["U", "1f", 0, 0.5, 0.5], ["Np", "1g", 0.5, 0, 0.5], ["S", "2m", 0.2265, 0, 0.6852], ["S", "2n", 0.2702, 0.5, 0.314]], "relaxed_in": "r²SCAN+rVV10", "before_relaxation": {"source": "a calculated one from the Alexandria database", "space_group": "P2/m", "cell": {"a": 7.126, "b": 4.113, "c": 8.433, "beta": 106.33}, "sites": [["Cs", "1a", 0, 0, 0], ["Cs", "1e", 0.5, 0.5, 0], ["U", "1f", 0, 0.5, 0.5], ["Np", "1g", 0.5, 0, 0.5], ["S", "2m", 0.2245, 0, 0.6812], ["S", "2n", 0.2705, 0.5, 0.3194]]}}, "values": {"formation_energy_eV_per_atom": -1.847, "energy_above_hull_meV_per_atom": 0, "cohesive_energy_eV_per_atom": 4.95, "band_gap_eV": 0.0, "states_at_fermi_level_per_eV_per_atom": 0.17, "unenhanced_sommerfeld_coefficient_mJ_per_K2_per_mol_of_atoms": 0.39, "density_g_per_cm3": 6.0, "volume_Å3_per_atom": 30.09, "magnetic_order": "antiferromagnetic", "kind_of_order_is_decided_in_this_method": false, "net_moment_μB_per_formula_unit": 0.0, "formation_energy_with_spin_orbit_eV_per_atom": -1.814, "band_gap_with_spin_orbit_eV": 0.0, "states_at_fermi_level_with_spin_orbit_per_eV_per_atom": 0.19, "dimensions_of_bonding": 3, "is_polar": false, "nearest_neighbours_Å": {"U–S": 2.82, "Np–S": 2.83, "Cs–S": 3.48}, "neighbours": {"Cs1": "6 S at 3.48 Å", "Cs2": "6 S at 3.49 Å", "U": "6 S at 2.82 Å [US₆ octahedron, angles 85 to 95°]", "Np": "6 S (4 at 2.83 and 2 at 2.84 Å) [NpS₆ octahedron, angles 85 to 95°]", "S1": "2 U at 2.82 Å, 1 Np at 2.84 Å and 3 Cs (1 at 3.48 and 2 at 3.49 Å)", "S2": "1 U at 2.82 Å, 2 Np at 2.83 Å and 3 Cs (2 at 3.48 and 1 at 3.49 Å)"}, "lowest_mixture_of_other_formulas": [{"formula": "CsNpS2", "space_group": "P6_3/mmc", "share_of_atoms": 0.5, "formation_energy_eV_per_atom": -1.926, "structure_is_from": "Alexandria"}, {"formula": "CsUS2", "space_group": "P6_3/mmc", "share_of_atoms": 0.5, "formation_energy_eV_per_atom": -1.758, "structure_is_from": "Alexandria"}], "energy_above_that_mixture_meV_per_atom": -5}, "notes_on_the_results": {"notes": ["Through its 6 S, U shares edges with 2 U and 4 Np. Through its 6 S, Np shares edges with 4 U and 2 Np. That count leaves out Cs.", "The magnetic order is undecided, since the lowest states are too close to rank with confidence.", "It has no gap, as the valence and conduction bands overlap, by at least 0.32 eV. r²SCAN puts the filled 5f levels of uranium and neptunium too high and the empty ones too low, which can close a gap.", "With spin–orbit coupling it has no gap, as the valence and conduction bands overlap by at least 0.44 eV. Without it there is none, as they overlap by at least 0.32 eV. The two overlaps come from different k-points, so a change in them needn't all be the coupling's."]}, "run_times": {"relaxation_and_ground_state": ["The learned potential PET-OMat, first guess at the structure, which DFT may not use (8 atoms): 8 s on 4 vCPUs (AMD EPYC).", "r²SCAN+rVV10 single point (8 atoms, 36 k-points, spin-polarised): 7.0 min on 4 vCPUs (Intel Xeon).", "r²SCAN+rVV10 single point, 27 runs (spin-polarised): from 32 s (8 atoms, 140 k-points, light settings) to 29 min (16 atoms, 216 k-points) on 16 vCPUs, summing to 2.6 h.", "r²SCAN+rVV10 single point, 2 runs (32 atoms, 96 k-points, spin-polarised): 16 to 18 min each on 32 vCPUs (Intel Xeon).", "r²SCAN+rVV10 relaxation, 5 runs (spin-polarised): from 5.1 min (8 atoms, 168 k-points, 6 steps) to 12 min (16 atoms, 216 k-points, 4 steps) on 16 vCPUs (Intel Xeon), summing to 42 min.", "r²SCAN+rVV10 relaxation, 4 runs (spin-polarised): from 19 min (16 atoms, 84 k-points, 4 steps) to 50 min (32 atoms, 96 k-points, 4 steps) on 32 vCPUs (Intel Xeon), summing to 2.3 h.", "r²SCAN+rVV10 single point, with its SCF unconverged, 2 runs (spin-polarised): 5.0 min (32 atoms, 36 k-points, light settings) and 7.3 min (16 atoms, 216 k-points) on 16 vCPUs (Intel Xeon).", "r²SCAN+rVV10 single point with band energies, 5 runs (16 atoms, 192 k-points, spin-polarised): from 15 min to 35 min (both of those: bands at 157 k-points) on 16 vCPUs, summing to 1.9 h.", "r²SCAN+rVV10 single point with band energies (16 atoms, 192 k-points, bands at 157 k-points, spin-polarised): 15 min on 32 vCPUs (Intel Xeon).", "r²SCAN+rVV10 single point with density of states (16 atoms, 40 k-points, 320-point k-mesh for the density of states, spin-polarised): 6.4 min on 16 vCPUs (AMD EPYC).", "r²SCAN+rVV10+SOC single point with density of states (16 atoms, 40 k-points, 320-point k-mesh for the density of states): 81 min on 16 vCPUs (Intel Xeon).", "r²SCAN+rVV10+SOC single point with band energies (16 atoms, 40 k-points, bands at 16 k-points): 41 min on 16 vCPUs (Intel Xeon).", "Together these used 219 vCPU-hours."]}}